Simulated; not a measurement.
{"formula": "WMo3Te6Se2", "space_group": "P-6m2", "property": "spin–orbit splittings at the band edges", "method": {"name": "r²SCAN with spin–orbit coupling", "program": "dft", "known_error": "In our tests on 11 semiconductors with no atom heavier than tellurium, r²SCAN's split-off energies were typically 5% under the measured ones (in Carrier and Wei, arXiv:cond-mat/0403409), while its gaps are usually too narrow, and its spin splittings have had only one test against measurement (Sakano et al., arXiv:1205.3005)."}, "notes": ["The bands, and so the gap, were made self-consistent with spin–orbit coupling, with no atom moved.", "The remaining notes are on the crystal's structure and ground state.", "Without spin–orbit coupling, a narrow gap in r²SCAN+rVV10 of a compound of Sb, Te, Hg or Tl can be too wide as well as too narrow."], "values": {"r²SCAN_gap_without_the_coupling_eV": 0.5, "r²SCAN_gap_with_the_coupling_eV": 0.42, "valence_top_at": "K", "conduction_bottom_at": "K", "valence_spin_splitting_meV": 14, "conduction_spin_splitting_meV": 18}, "structure": {"cell": {"a": 3.474, "c": 27.917}, "sites": [["W", "1a", 0, 0, 0], ["Mo", "1b", 0, 0, 0.5], ["Mo", "2h", "1/3", "2/3", 0.2434], ["Te", "2g", 0, 0, 0.1783], ["Te", "2g", 0, 0, 0.3086], ["Te", "2h", "1/3", "2/3", 0.4348], ["Se", "2h", "1/3", "2/3", 0.0576]], "relaxed_in": "r²SCAN+rVV10", "starting_structure": "a calculated one from the Alexandria database"}, "ground_state": {"method": "r²SCAN+rVV10", "program": "dft", "energy_above_hull_meV_per_atom": 27, "magnetic_order": "none"}, "notes_on_the_results": {"notes": ["Without the coupling, the valence edge at K has three levels within 147 meV. With it, the second pair of levels there lies 42 meV lower than the first, and the third 254 meV lower. The closest fit to one threefold level has a split-off energy of 167 meV, with the reverse of the coupling's sign in p orbitals. That doesn't count as a value, since the fit misses one of the levels by 21 meV.", "Without the coupling, the conduction edge isn't a threefold level that lies clear of the other bands, so it gets no split-off energy.", "Spins at the valence edge: the band's two branches lie 14 meV apart, with their spins along [0 0 1]. The edge is a valley away from the k-points at which time reversal makes them meet, so it has no linear coefficient.", "Spins at the conduction edge: the band's two branches lie 18 meV apart, with their spins along [0 0 1]. The edge is a valley away from the k-points at which time reversal makes them meet, so it has no linear coefficient."]}, "run_times": {"this_property": ["r²SCAN single point, 2 runs (12 atoms): 7 s (49 k-points) and 15 s (242 k-points) on 4 vCPUs (AMD EPYC).", "r²SCAN single point with band energies (12 atoms, 162 k-points, bands at 61 k-points): 15 s on 16 vCPUs (AMD EPYC).", "r²SCAN single point with band energies (12 atoms, 162 k-points, bands at 4 k-points): 19 s on 4 vCPUs (AMD EPYC).", "r²SCAN+SOC single point with band energies (12 atoms, 64 k-points, with a search for the band edges over many further k-points): 43 s on 16 vCPUs (AMD EPYC).", "Together these used 18 vCPU-minutes."]}}